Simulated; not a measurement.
{"formula": "C5H13NO", "space_group": "P2_1/c", "property": "band gap", "method": {"name": "HSE06, without phonons or spin–orbit coupling, but for the values that name the coupling", "program": "dft", "known_error": "In our tests on crystals of molecules or rare-gas atoms, HSE06's gap was 2 to 4.6 eV narrower than our G₀W₀'s and 3.8 narrower than one measured band gap, though 0.3 above one edge of absorption."}, "notes": ["Coordinates of k are in the reciprocal axes of the conventional cell."], "caution": "The crystal's structure or ground state is in some doubt; see the notes after the results.", "values": {"band_gap_eV": 6.56, "gap_type": "indirect, but nearly direct", "valence_top_at": "zone-boundary point k = (0.5, 0, 0)", "conduction_bottom_at": "Γ", "least_direct_gap_eV": 6.57, "least_direct_gap_at": "zone-boundary point k = (0.5, 0, 0)", "band_gap_with_spin_orbit_eV": 6.56}, "structure": {"cell": {"a": 12.537, "b": 4.41, "c": 10.895, "beta": 100.79}, "sites": [["C", "4e", 0.0974, 0.1138, 0.4108], ["C", "4e", 0.1384, 0.1296, 0.2847], ["C", "4e", 0.1939, 0.5023, 0.0076], ["C", "4e", 0.2579, 0.0317, 0.3142], ["C", "4e", 0.266, 0.6682, 0.9302], ["H", "4e", 0.029, 0.5425, 0.9029], ["H", "4e", 0.0684, 0.1666, 0.9377], ["H", "4e", 0.0913, 0.5255, 0.7171], ["H", "4e", 0.1284, 0.1449, 0.7429], ["H", "4e", 0.1693, 0.6479, 0.0785], ["H", "4e", 0.2405, 0.1863, 0.5567], ["H", "4e", 0.2291, 0.6122, 0.4015], ["H", "4e", 0.2847, 0.5859, 0.7371], ["H", "4e", 0.312, 0.2274, 0.3375], ["H", "4e", 0.3845, 0.6047, 0.5546], ["H", "4e", 0.4078, 0.5349, 0.0409], ["H", "4e", 0.4613, 0.7139, 0.3828], ["H", "4e", 0.495, 0.1319, 0.7304], ["O", "4e", 0.4854, 0.1896, 0.1749], ["N", "4e", 0.3783, 0.723, 0.9914]], "relaxed_in": "r²SCAN+rVV10", "starting_structure": "a measured one from the Crystallography Open Database"}, "ground_state": {"method": "r²SCAN+rVV10", "program": "dft", "energy_above_hull_meV_per_atom": 62, "band_gap_eV": 5.42, "magnetic_order": "none"}, "notes_on_the_results": {"notes": ["At their nearest, the two edges' k-points lie 0.26 Å⁻¹ apart.", "Spin–orbit coupling doesn't change the gap in r²SCAN on this structure, and so is taken not to change HSE06's.", "The remaining notes are on the crystal's structure and ground state.", "Its volume ends 10% smaller and its cell's b ends 6% shorter than in the measured structure from which it began. The calculation leaves out thermal and zero-point expansion.", "Learned potentials relaxed some other structures of this formula and put them higher, and DFT didn't calculate them, so one may still be lower."]}, "run_times": {"this_property": ["HSE06 single point with band energies (80 atoms, 15 k-points, bands at 7 k-points): 58 s on 16 vCPUs (Intel Xeon).", "r²SCAN single point, 2 runs (80 atoms): 15 s (18 k-points) and 86 s (72 k-points) on 4 vCPUs (Intel Xeon).", "r²SCAN single point with band energies (80 atoms, 18 k-points, bands at 54 k-points): 3 s on one H100 GPU.", "r²SCAN single point with band energies, 2 runs (80 atoms, 18 k-points): 31 s (bands at 10 k-points) and 38 s (bands at 21 k-points) on 4 vCPUs (Intel Xeon).", "r²SCAN+SOC single point with band energies (80 atoms, 18 k-points, with a search for the band edges over many further k-points): 26 s on 16 vCPUs (Intel Xeon).", "Together these used 34 vCPU-minutes and 3 s of an H100.", "Of these, the runs added for a study of the band edges with spin–orbit coupling (methods run: r²SCAN, r²SCAN+SOC) used 18 vCPU-minutes and 3 s of an H100.", "A calculation may also rest on runs that weren't added for it."]}}